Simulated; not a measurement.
{"formula": "C26H26N2S4", "space_group": "P1", "property": "spin–orbit splittings at the band edges", "method": {"name": "r²SCAN with spin–orbit coupling", "program": "dft", "known_error": "In our tests on 11 semiconductors with no atom heavier than tellurium, r²SCAN's split-off energies were typically 5% under the measured ones (in Carrier and Wei, arXiv:cond-mat/0403409), while its gaps are usually too narrow, and its spin splittings have had only one test against measurement (Sakano et al., arXiv:1205.3005)."}, "notes": ["The bands, and so the gap, were made self-consistent with spin–orbit coupling, with no atom moved.", "Coordinates of k are in the reciprocal axes of the conventional cell."], "caution": "The crystal's structure or ground state is in some doubt; see the notes after the results.", "structure": {"cell": {"a": 5.881, "b": 6.525, "c": 15.537, "alpha": 88.49, "beta": 82.75, "gamma": 77.51}, "sites": [["C", "1a", 0, 0, 0], ["C", "1a", 0.0045, 0.7056, 0.2767], ["C", "1a", 0.0383, 0.4547, 0.1305], ["C", "1a", 0.2032, 0.6773, 0.2152], ["C", "1a", 0.2166, 0.6458, 0.7403], ["C", "1a", 0.2168, 0.9613, 0.4585], ["C", "1a", 0.2202, 0.5522, 0.1428], ["C", "1a", 0.2649, 0.4424, 0.7191], ["C", "1a", 0.2906, 0.5985, 0.4197], ["C", "1a", 0.3782, 0.6898, 0.8005], ["C", "1a", 0.4088, 0.8358, 0.5044], ["C", "1a", 0.4512, 0.6332, 0.4824], ["C", "1a", 0.4621, 0.324, 0.7648], ["C", "1a", 0.5488, 0.2207, 0.9822], ["C", "1a", 0.5867, 0.078, 0.0496], ["C", "1a", 0.7027, 0.4443, 0.8631], ["C", "1a", 0.7268, 0.635, 0.9134], ["C", "1a", 0.7366, 0.2592, 0.9246], ["C", "1a", 0.7469, 0.6561, 0.5866], ["C", "1a", 0.8128, 0.9694, 0.0596], ["C", "1a", 0.8219, 0.6098, 0.2635], ["C", "1a", 0.8382, 0.4851, 0.1907], ["C", "1a", 0.9017, 0.0744, 0.3279], ["C", "1a", 0.9263, 0.6156, 0.6355], ["C", "1a", 0.9619, 0.1443, 0.933], ["C", "1a", 0.9818, 0.8461, 0.3546], ["H", "1a", 0.0505, 0.3559, 0.0744], ["H", "1a", 0.0516, 1.0014, 0.5031], ["H", "1a", 0.1089, 0.1744, 0.8884], ["H", "1a", 0.1764, 0.913, 0.0067], ["H", "1a", 0.1468, 0.5292, 0.4524], ["H", "1a", 0.2554, 0.1083, 0.4312], ["H", "1a", 0.2893, 0.7919, 0.8548], ["H", "1a", 0.3451, 0.7528, 0.2253], ["H", "1a", 0.3763, 0.5301, 0.0958], ["H", "1a", 0.3773, 0.4951, 0.3653], ["H", "1a", 0.3739, 0.3088, 0.9743], ["H", "1a", 0.4302, 0.1771, 0.7949], ["H", "1a", 0.4393, 0.0534, 0.0953], ["H", "1a", 0.512, 0.7659, 0.7646], ["H", "1a", 0.5883, 0.669, 0.9682], ["H", "1a", 0.6261, 0.2826, 0.7196], ["H", "1a", 0.7212, 0.7752, 0.8732], ["H", "1a", 0.6661, 0.6347, 0.3108], ["H", "1a", 0.6963, 0.4091, 0.1814], ["H", "1a", 0.7402, 0.0926, 0.298], ["H", "1a", 0.8457, 0.4145, 0.8088], ["H", "1a", 0.8947, 0.6005, 0.9395], ["H", "1a", 0.8429, 0.8597, 0.1125], ["H", "1a", 0.8458, 0.8054, 0.4038], ["H", "1a", 0.8678, 0.1814, 0.3832], ["H", "1a", 1.0346, 0.1206, 0.2803], ["N", "1a", 0.2063, 0.8144, 0.3892], ["N", "1a", 0.4749, 0.4772, 0.8311], ["S", "1a", 0.1048, 0.3623, 0.6446], ["S", "1a", 0.5751, 0.9123, 0.5772], ["S", "1a", 0.6718, 0.4593, 0.5271], ["S", "1a", 0.9964, 0.8161, 0.6945]], "relaxed_in": "r²SCAN+rVV10", "starting_structure": "a measured one from the Crystallography Open Database"}, "values": {"r²SCAN_gap_without_the_coupling_eV": 1.34, "r²SCAN_gap_with_the_coupling_eV": 1.34, "valence_top_at": "zone-boundary point k = (0, 0, 0.5)", "conduction_bottom_at": "Γ", "valence_spin_splitting_meV": 0, "valence_spin_splitting_coefficient_α_eV_Å": "under 0.05", "conduction_spin_splitting_meV": 0, "conduction_spin_splitting_coefficient_α_eV_Å": "under 0.05"}, "ground_state": {"method": "r²SCAN+rVV10", "program": "dft", "energy_above_hull_meV_per_atom": 204, "magnetic_order": "none"}, "notes_on_the_results": {"notes": ["Without the coupling, neither edge is a threefold level that lies clear of the other bands, so no split-off energy is given.", "Spins at the valence edge: the band's two branches lie within 1 meV of each other. Near the zone-boundary point k = (0, 0, 0.5) they have no splitting that is linear in k, or one with a coefficient under 0.05 eV Å.", "Spins at the conduction edge: the band's two branches lie within 1 meV of each other. Near Γ they have no splitting that is linear in k, or one with a coefficient under 0.05 eV Å.", "The remaining notes are on the crystal's structure and ground state.", "In our tests on crystals of molecules, so narrow a gap in r²SCAN+rVV10 was typically 25 to 40% narrower than HSE06's, which may itself be too narrow."]}, "run_times": {"this_property": ["r²SCAN single point, 2 runs (58 atoms): 15 s (24 k-points) and 54 s (72 k-points) on 16 vCPUs (Intel Xeon).", "r²SCAN single point with band energies, 2 runs (58 atoms, 24 k-points): 27 s (bands at 14 k-points) and 59 s (bands at 52 k-points) on 16 vCPUs (Intel Xeon).", "r²SCAN+SOC single point with band energies (58 atoms, 24 k-points, with a search for the band edges over many further k-points): 3.9 min on 16 vCPUs (Intel Xeon).", "Together these used 1.7 vCPU-hours."]}}